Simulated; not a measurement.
{"formula": "Cd4Be3Si3O12Te", "space_group": "P-43n", "property": "lattice thermal conductivity", "of": {"temperature_K": 600}, "method": {"name": "the phonons' Boltzmann equation with three-phonon, four-phonon and isotope scattering, and wave-like tunnelling between branches, on forces from r²SCAN", "program": "The DFT code, phono3py 4.13 and FourPhonon 1.3, with our own scripts for the force constants", "known_error": "In our test of r²SCAN near 300 K on 44 crystals that are bonded in three dimensions, it lay typically 13% above single crystals' measured values and 50% above polycrystals', and one in ten was off by a factor of 2."}, "notes": ["The crystal is taken as perfectly ordered, and any mixing of its elements on one kind of site, as in a solid solution, would usually lower the conductivity, and greatly if their masses differ widely.", "The conductivity is a mean over directions, for the perfect lattice as it is at 0 K, whether or not that survives to this temperature.", "The force constants were fitted to the forces in 32 randomly displaced supercells, with Born charges found by perturbation theory with r²SCAN.", "The strongest bonds set the cubic forces' share, which says little of a loosely held atom.", "The carriers' medians are weighted by the heat that each mode carries, and that of the free path needn't be the product of the other two. These medians follow whichever modes still carry the heat, so more scattering can raise them.", "Branches are counted from the lowest at each wavevector.", "The phonons' mesh has 125 wavevectors, and a listed mode's share of the heat is that of all its equivalent wavevectors together. The modes nearest Γ also stand for the longer waves that the mesh misses, so their shares, and those of the lowest frequencies, depend on the mesh. The four-phonon rates are sampled at random, so the lifetime and share of a mode that is scattered mostly that way can be far off.", "Tunnelling between branches is in the conductivity, and is left out of the shares of the heat and of the medians.", "Wavevectors q are in the reciprocal axes of the conventional cell.", "The values leave out spin–orbit coupling.", "The remaining notes are on the crystal's structure and ground state.", "The gap in r²SCAN is typically 20 to 30% too narrow, by our tests.", "With spin–orbit coupling a gap in r²SCAN is usually too narrow, so it needn't be nearer the real one than the gap without."], "caution": "The crystal's structure or ground state is in some doubt; see the notes after the results.", "values": {"conductivity_W_per_m_K": 2.5, "isotopically_pure_conductivity_W_per_m_K": 2.6, "conductivity_in_100_nm_grains_W_per_m_K": 1.8, "frequency_below_which_heat_is_carried_in_100_nm_grains_cm-1": {"50%": 45, "90%": 396}, "percent_of_heat_by_the_lowest_three_branches_in_100_nm_grains": 56, "lattice_thermal_diffusivity_mm2_per_s": 0.96, "isochoric_heat_capacity_MJ_per_m3_K": 2.64, "heat_carriers": {"median_free_path_nm": 59, "median_speed_km_per_s": 2.4, "median_lifetime_ps": 17, "percent_of_heat_capacity_that_carries_half_the_heat": 0.2}, "frequency_below_which_heat_is_carried_cm-1": {"50%": 36, "90%": 244}, "percent_of_heat_by_frequency_cm-1": {"0 to 50": 72, "50 to 100": 10, "100 to 150": 5, "150 to 200": 2, "200 to 250": 1, "250 to 300": 1, "300 to 350": 1, "350 to 400": 1, "400 to 450": 1, "over 450": 5}, "percent_of_heat_by_branch": {"1": 34, "2": 24, "3": 15, "4": 0, "5": 0, "6": 1, "7 to 138": 25}, "modes_that_carry_the_most_heat": [{"branch": 1, "at": "q = (1/5, 1/5, 0)", "equivalent_wavevectors": 12, "frequency_cm-1": 29, "speed_km_per_s": 2.4, "lifetime_ps": 49, "percent_of_heat": 14.6}, {"branch": 3, "at": "q = (1/5, 0, 0)", "equivalent_wavevectors": 6, "frequency_cm-1": 45, "speed_km_per_s": 5.2, "lifetime_ps": 17, "percent_of_heat": 13.6}, {"branch": 2, "at": "q = (1/5, 0, 0)", "equivalent_wavevectors": 6, "frequency_cm-1": 25, "speed_km_per_s": 2.9, "lifetime_ps": 48, "percent_of_heat": 12.8}, {"branch": 1, "at": "q = (1/5, 0, 0)", "equivalent_wavevectors": 6, "frequency_cm-1": 25, "speed_km_per_s": 2.9, "lifetime_ps": 48, "percent_of_heat": 12.8}, {"branch": 2, "at": "q = (1/5, 1/5, 0)", "equivalent_wavevectors": 12, "frequency_cm-1": 33, "speed_km_per_s": 2.4, "lifetime_ps": 20, "percent_of_heat": 6.2}, {"branch": 2, "at": "q = (1/5, 1/5, 1/5)", "equivalent_wavevectors": 8, "frequency_cm-1": 36, "speed_km_per_s": 2.2, "lifetime_ps": 20, "percent_of_heat": 2.9}, {"branch": 1, "at": "q = (1/5, 1/5, 1/5)", "equivalent_wavevectors": 8, "frequency_cm-1": 36, "speed_km_per_s": 2.2, "lifetime_ps": 20, "percent_of_heat": 2.9}, {"branch": 1, "at": "q = (2/5, 1/5, 0)", "equivalent_wavevectors": 24, "frequency_cm-1": 43, "speed_km_per_s": 1.2, "lifetime_ps": 11, "percent_of_heat": 1.4}], "heat_capacity_weighted_anharmonic_linewidth_percent_of_frequency": 3.3, "cubic_forces_at_classical_thermal_displacements_percent_of_harmonic": 21, "four_phonon_percent_of_heat_carrying_phonons_scattering": 16, "tunnelling_percent_of_conductivity": 25}, "structure": {"cell": {"a": 8.591}, "sites": [["Cd", "8e", 0.1857, 0.1857, 0.1857], ["Be", "6c", 0.25, 0.5, 0], ["Si", "6d", 0.25, 0, 0.5], ["O", "24i", 0.0626, 0.3538, 0.6464], ["Te", "2a", 0, 0, 0]], "relaxed_in": "r²SCAN", "starting_structure": "a calculated one from the Materials Project"}, "ground_state": {"method": "r²SCAN", "program": "dft", "energy_above_hull_meV_per_atom": 0, "magnetic_order": "none"}, "notes_on_the_results": {"notes": ["The conductivity would be 15% higher without four-phonon scattering, and unchanged in the relaxation-time approximation.", "Our own correction for the longest sound waves, which phono3py's mesh samples poorly, gives 18% of the conductivity.", "The grains' walls are taken to scatter every phonon. The conductivity in grains includes 0.65 W/(m K) of tunnelling, which was calculated again with the walls' scattering added to the modes' widths.", "Tunnelling isn't calculated again for the mean values without four-phonon scattering and with one isotope of each element, but is held at 0.65 W/(m K).", "By the fitted force constants, the lowest optical mode at Γ is 51 cm⁻¹, with 57% of its kinetic energy on Cd and 40% on Te; and the lowest mode of the waves that double the cell, at M, is 43 cm⁻¹, with 53% of its kinetic energy on Cd and 38% on Te. A mode can be low because its atoms are heavy, so these shares needn't show which atom is held most loosely.", "A separate calculation of its harmonic spectrum, by frozen waves, found no imaginary mode at its own wavevectors.", "The remaining notes are on the crystal's structure and ground state.", "The ground state's band edges weren't searched for again with spin–orbit coupling, so its gap with that may be too wide."]}, "run_times": {"this_property": ["Drawing of randomly displaced supercells: 4 s on 4 vCPUs (AMD EPYC).", "r²SCAN single point, 36 runs: from 9 s (138 atoms, 1 k-point) to 69 s (230 atoms, 4 k-points) on 16 vCPUs, summing to 16 min.", "r²SCAN DFPT permittivity and Born charges with their ground state (46 atoms, 3×3×3 k-mesh, further k-points of its own for the field's response): 31 s on 16 vCPUs (AMD EPYC).", "phono3py and FourPhonon, phonon Boltzmann transport with three-phonon scattering and randomly sampled four-phonon processes, after a fit of force constants to given forces (46 atoms, 125 three-phonon q-points): 4.8 min on 16 vCPUs (AMD EPYC).", "Together these used 5.7 vCPU-hours."]}}